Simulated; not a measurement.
{"molecule": "SiH(OMe)3", "what": "How trimethoxysilane ionises, takes up an electron and breaks into ions, in the gas", "formula": "C3H10O3Si", "ligands": {"OMe": "methoxo"}, "about": "Each species is calculated as one molecule in vacuum, in its lowest form found. Molecules are chosen to fill series, and some have never been made.", "series": ["The ions of MH(OMe)3, in the gas", "The ions of Si(OMe)3X, in the gas", "The ions of SiHX3, in the gas", "The ions of SiH₄₋ₙ(OMe)ₙ, in the gas", "The ions of SiH(OMe)ₙ, in the gas", "Ions by the loss of H from MH(OMe)3, in the gas", "Ions by the loss of X from Si(OMe)3X, in the gas", "Ions by the loss of H from SiHX3, in the gas", "Ions by the loss of H from SiH₄₋ₙ(OMe)ₙ, in the gas", "Ions by the loss of H from SiH(OMe)ₙ, in the gas", "Ions by the loss of OMe from MH(OMe)3, in the gas", "Ions by the loss of OMe from Si(OMe)3X, in the gas", "Ions by the loss of X from SiHX3, in the gas", "Ions by the loss of OMe from SiH₄₋ₙ(OMe)ₙ, in the gas", "Ions by the loss of OMe from SiH(OMe)ₙ, in the gas"], "method": {"program": "PySCF 2.15.1, with density fitting. Our own code converges most of its orbitals, by direct minimisation, moves the atoms, and does some of its sums in a faster order.", "structures": "Relaxed in ωB97X-D3(BJ) and def2-TZVP (def2-SVP on C and H past 12 atoms), with core potentials beyond Kr, and with diffuse s and p functions for an anion. Differences of its forces gave the harmonic vibrations. Hirshfeld's charges and spins rest on spherical, spin-restricted Hartree–Fock atoms in their ground configurations, with fractional fillings.", "search": "A neutral's shapes, conformers and spins were searched with the learned potential OrbMol-v2, and then with DFT. Each ion was relaxed in its likely spins, first in def2-SVP, from the neutral's structure, from forms that the potential proposed and, with up to 8 atoms, from stretched and bent ones. It's the lowest form that any start reached, even if its bonds changed. Other isomers weren't searched for, and may lie lower.", "energies": "Differences of single points on those structures, with all electrons and scalar relativity (X2C), in x2c-TZVPPall with diffuse s, p and d functions (on H, x2c-TZVPall with a diffuse s). Each electronic state is the lowest found in ωB97X-D3(BJ), and the other methods start from it. Open shells are unrestricted, and so is a singlet where that was found to lower it. The main method is ωB97M-V, whose VV10 term is added after convergence, and B2GP-PLYP is a double hybrid. Each species has the spin that is lowest in ωB97M-V, unless all three other functionals put another lower. PBE0, and r²SCAN more so, tend to spread a hole or an extra electron too widely, which makes such ions too stable. An anion counts only if it holds its electron, in ωB97M-V and at its own structure, since the energy of one that doesn't depends on the basis.", "CCSD(T)": "On BHandHLYP's determinant of the same state, in x2c-QZVPPall with diffuse s to f functions (on H, x2c-TZVPPall with diffuse s and p). The empty orbitals are cut to the natural ones with fillings over about 10⁻⁴, and MP2 adds the rest. The valence is correlated, with the outer core of groups 1 to 12 and the filled d shell of groups 13 and 14. It isn't extrapolated to a complete basis.", "shared_terms": "Every method's value includes the same spin–orbit shift, from two-component X2C with Boettger's screening, in a split-valence basis, with 30% exact and 70% non-collinear Slater exchange, whose spin part is scaled where a transition metal's spin would otherwise change. In tests that scaling itself lowered a state by up to 0.14 eV (2% of an ionisation energy), and which states had it isn't recorded. The shift can also miss much of a degenerate level's lowering, which matters most in small radicals of heavy metals. Adiabatic values and thresholds are for 0 K, with the same unscaled zero-point energies. Vertical ones have none. An affinity is positive where the anion lies below the neutral.", "neutrals_whose_search_was_refined_in_PBE0-D3(BJ)_in_dft": ["SiH(OMe)3", "Si(OMe)3", "SiH(OMe)2", "OCH3"]}, "checks_against_measurements": ["On 58 measured vertical ionisation energies of main-group molecules (all closed-shell, and mostly halides, hydrides and organics), ωB97M-V is off by a mean of 0.14 eV (1.3%), which passes the limit of 3% that was set beforehand, as do its trends. It had no case like this one, so this counts as unchecked.", "On 34 measured adiabatic ionisation energies of main-group molecules (mostly small hydrides, halides and alkyls, and none of Ga, In, Sn or Zn), ωB97M-V is off by a mean of 0.16 eV (1.6%), which passes the limit of 3% that was set beforehand, as do its trends. It had no case like this one, so this counts as unchecked.", "On 16 measured thresholds of dissociative ionisation (of halomethanes, three hydrides and three carbonyls), ωB97M-V is off by a mean of 0.25 eV (2.1%), which passes the limit of 3% that was set beforehand, as do its trends. It had no case like this one, so this counts as unchecked.", "Vertical affinities and the other thresholds have no check of their own."], "check_of_the_search": "120 of these molecules, of up to 25 atoms, were drawn at random and calculated again from other starts, with twice the search. Of 63 main-group ones, 59 kept their ionisation energies and adiabatic affinity within 0.05 eV (about 0.5% of an ionisation energy), and in 1 a value changed by over 0.2 eV or only one search found the ion. Of 57 with a transition metal, 54 kept their ionisation energies and adiabatic affinity within 0.05 eV (about 0.5% of an ionisation energy), and in none a value changed by over 0.2 eV or only one search found the ion.", "check_in_a_second_code": "Psi4 1.11 repeated ωB97M-V's single points for 56 small molecules drawn at random, from its own first guess and with no search for the electronic state. Of 99 adiabatic ionisation energies and affinities, 88 agree within 0.02 eV (about 0.2% of an ionisation energy, or 1% of an affinity), and 9 differ by over 0.1 eV. In 8 of those Psi4's total energies are the higher, as they would be if it stopped in a higher state. The median difference is 0.3 meV. ", "ionisation": {"vertical_ionisation_energy": {"eV": {"ωB97M-V": 10.57, "PBE0-D3(BJ)": 10.07, "r²SCAN-D4": 9.66, "B2GP-PLYP-D3(BJ)": 10.57, "CCSD(T)": 10.8}, "agreement": "They agree on its sign, and span 1.14 eV (11% of ωB97M-V's).", "of_which_eV": {"spin–orbit": 0.0}}, "adiabatic_ionisation_energy": {"eV": {"ωB97M-V": 9.75, "PBE0-D3(BJ)": 9.49, "r²SCAN-D4": 9.23, "B2GP-PLYP-D3(BJ)": 9.84, "CCSD(T)": 9.94}, "agreement": "They agree on its sign, and span 0.71 eV (7% of ωB97M-V's).", "of_which_eV": {"zero-point": -0.09, "spin–orbit": 0.0}}, "the_ion's_relaxation_from_the_neutral's_structure_in_ωB97M-V_eV": -0.73, "the_orbital_that_is_emptied_in_ωB97M-V": {"percent_on": {"O 2p": 74, "H 1s": 18, "C 2p": 7}, "rms_radius_Å": 2.0, "without_that_electron_it_is_a": "doublet"}}, "attachment": {"notes": ["At the neutral's structure, SiH(OMe)3⁻ isn't bound in these calculations, so no vertical affinity is given.", "No form of SiH(OMe)3⁻ was found that holds its electron and lies less than 1 eV above SiH(OMe)3, in ωB97X-D3(BJ) and without zero-point energy."]}, "breaking": {"a_threshold_is": "The least energy that an electron has to bring, for two parts at rest in their lowest forms. An ion can appear later than that, since no barrier or rate of breaking is calculated, and attachment happens only at the molecule's resonances, which aren't calculated either. A negative threshold means that the step gives out energy. To break a bond into neutrals or an ion pair, an electron usually has to excite the molecule first, which can take several eV more than the energy given. Only the breaks that are listed were calculated, and another, such as one within a ligand or the loss of H2 or HX, may need less.", "breaks": [{"parts": [{"species": "Si(OMe)3", "name": "trimethoxosilicon", "spins": {"Si(OMe)3": "doublet", "Si(OMe)3⁺": "singlet", "Si(OMe)3⁻": "singlet"}, "in_ωB97M-V_eV": {"adiabatic ionisation energy": 5.95, "adiabatic electron affinity": 1.53}}, {"species": "H", "name": "hydrogen atom", "spins": {"H": "doublet", "H⁺": "singlet", "H⁻": "singlet"}, "in_ωB97M-V_eV": {"adiabatic ionisation energy": 13.45, "adiabatic electron affinity": 0.76}}], "thresholds": [{"bond dissociation energy at 0 K": "SiH(OMe)3 → Si(OMe)3 + H", "eV": {"ωB97M-V": 4.17, "PBE0-D3(BJ)": 3.91, "r²SCAN-D4": 3.89, "B2GP-PLYP-D3(BJ)": 4.04, "CCSD(T)": 4.15}, "agreement": "They agree on its sign, and span 0.28 eV (7% of ωB97M-V's).", "of_which_eV": {"zero-point": -0.26, "spin–orbit": 0.0}}, {"dissociative ionisation": "e⁻ + SiH(OMe)3 → Si(OMe)3⁺ + H + 2 e⁻", "eV": {"ωB97M-V": 10.12, "PBE0-D3(BJ)": 10.08, "r²SCAN-D4": 10.11, "B2GP-PLYP-D3(BJ)": 10.02, "CCSD(T)": 10.18}, "agreement": "They agree on its sign, and span 0.16 eV (2% of ωB97M-V's).", "of_which_eV": {"zero-point": -0.2, "spin–orbit": 0.0}, "dissociation_energy_of_SiH(OMe)3⁺_into_these_in_ωB97M-V_eV": 0.37}, {"dissociative ionisation": "e⁻ + SiH(OMe)3 → Si(OMe)3 + H⁺ + 2 e⁻", "eV": {"ωB97M-V": 17.62, "PBE0-D3(BJ)": 17.55, "r²SCAN-D4": 17.5, "B2GP-PLYP-D3(BJ)": 17.62, "CCSD(T)": 17.75}, "agreement": "They agree on its sign, and span 0.25 eV (1% of ωB97M-V's).", "of_which_eV": {"zero-point": -0.26, "spin–orbit": 0.0}, "dissociation_energy_of_SiH(OMe)3⁺_into_these_in_ωB97M-V_eV": 7.87}, {"dissociative attachment": "e⁻ + SiH(OMe)3 → Si(OMe)3⁻ + H", "eV": {"ωB97M-V": 2.64, "PBE0-D3(BJ)": 2.61, "r²SCAN-D4": 2.67, "B2GP-PLYP-D3(BJ)": 2.75, "CCSD(T)": 2.72}, "agreement": "They agree on its sign, and span 0.14 eV (5% of ωB97M-V's).", "of_which_eV": {"zero-point": -0.33, "spin–orbit": 0.0}}, {"dissociative attachment": "e⁻ + SiH(OMe)3 → Si(OMe)3 + H⁻", "eV": {"ωB97M-V": 3.41, "PBE0-D3(BJ)": 3.33, "r²SCAN-D4": 3.22, "B2GP-PLYP-D3(BJ)": 3.53, "CCSD(T)": 3.43}, "agreement": "They agree on its sign, and span 0.31 eV (9% of ωB97M-V's).", "of_which_eV": {"zero-point": -0.26, "spin–orbit": 0.0}}, {"ion pair": "e⁻ + SiH(OMe)3 → Si(OMe)3⁺ + H⁻ + e⁻", "eV": {"ωB97M-V": 9.36, "PBE0-D3(BJ)": 9.5, "r²SCAN-D4": 9.43, "B2GP-PLYP-D3(BJ)": 9.51, "CCSD(T)": 9.46}, "agreement": "They agree on its sign, and span 0.15 eV (2% of ωB97M-V's).", "of_which_eV": {"zero-point": -0.2, "spin–orbit": 0.0}}]}, {"parts": [{"species": "SiH(OMe)2", "name": "hydridodimethoxosilicon", "spins": {"SiH(OMe)2": "doublet", "SiH(OMe)2⁺": "singlet", "SiH(OMe)2⁻": "singlet"}, "in_ωB97M-V_eV": {"adiabatic ionisation energy": 6.23, "adiabatic electron affinity": 1.37}}, {"species": "OCH3", "name": "methoxy radical", "spins": {"OCH3": "doublet", "OCH3⁺": "singlet", "OCH3⁻": "singlet"}, "in_ωB97M-V_eV": {"adiabatic ionisation energy, to OCH3⁺ (rearranged)": 7.17, "adiabatic electron affinity": 1.46}, "notes": ["OCH3⁺ has 1 stretched or broken C–H bond (1.89 Å) and 1 new O–H contact at a bonding distance (0.98 Å).", "In the search's def2-SVP, the lowest form with the neutral's bonds is a triplet 3.5 eV higher, which may not be a minimum."]}], "thresholds": [{"bond dissociation energy at 0 K": "SiH(OMe)3 → SiH(OMe)2 + OCH3", "eV": {"ωB97M-V": 5.22, "PBE0-D3(BJ)": 4.9, "r²SCAN-D4": 4.86, "B2GP-PLYP-D3(BJ)": 5.19, "CCSD(T)": 5.3}, "agreement": "They agree on its sign, and span 0.44 eV (8% of ωB97M-V's).", "of_which_eV": {"zero-point": -0.22, "spin–orbit": 0.0}}, {"dissociative ionisation": "e⁻ + SiH(OMe)3 → SiH(OMe)2⁺ + OCH3 + 2 e⁻", "eV": {"ωB97M-V": 11.45, "PBE0-D3(BJ)": 11.35, "r²SCAN-D4": 11.35, "B2GP-PLYP-D3(BJ)": 11.45, "CCSD(T)": 11.62}, "agreement": "They agree on its sign, and span 0.27 eV (2% of ωB97M-V's).", "of_which_eV": {"zero-point": -0.17, "spin–orbit": 0.0}, "dissociation_energy_of_SiH(OMe)3⁺_into_these_in_ωB97M-V_eV": 1.7}, {"dissociative ionisation": "e⁻ + SiH(OMe)3 → SiH(OMe)2 + OCH3⁺ (rearranged) + 2 e⁻", "eV": {"ωB97M-V": 12.39, "PBE0-D3(BJ)": 12.26, "r²SCAN-D4": 12.3, "B2GP-PLYP-D3(BJ)": 12.36, "CCSD(T)": 12.45}, "agreement": "They agree on its sign, and span 0.19 eV (2% of ωB97M-V's).", "of_which_eV": {"zero-point": -0.1, "spin–orbit": 0.0}, "dissociation_energy_of_SiH(OMe)3⁺_into_these_in_ωB97M-V_eV": 2.64}, {"dissociative attachment": "e⁻ + SiH(OMe)3 → SiH(OMe)2⁻ + OCH3", "eV": {"ωB97M-V": 3.84, "PBE0-D3(BJ)": 3.72, "r²SCAN-D4": 3.75, "B2GP-PLYP-D3(BJ)": 4.04, "CCSD(T)": 4.01}, "agreement": "They agree on its sign, and span 0.32 eV (8% of ωB97M-V's).", "of_which_eV": {"zero-point": -0.27, "spin–orbit": 0.0}}, {"dissociative attachment": "e⁻ + SiH(OMe)3 → SiH(OMe)2 + OCH3⁻", "eV": {"ωB97M-V": 3.75, "PBE0-D3(BJ)": 3.52, "r²SCAN-D4": 3.47, "B2GP-PLYP-D3(BJ)": 3.69, "CCSD(T)": 3.76}, "agreement": "They agree on its sign, and span 0.29 eV (8% of ωB97M-V's).", "of_which_eV": {"zero-point": -0.24, "spin–orbit": 0.0}}, {"ion pair": "e⁻ + SiH(OMe)3 → SiH(OMe)2⁺ + OCH3⁻ + e⁻", "eV": {"ωB97M-V": 9.99, "PBE0-D3(BJ)": 9.97, "r²SCAN-D4": 9.97, "B2GP-PLYP-D3(BJ)": 9.95, "CCSD(T)": 10.08}, "agreement": "They agree on its sign, and span 0.13 eV (1% of ωB97M-V's).", "of_which_eV": {"zero-point": -0.2, "spin–orbit": 0.0}}]}], "notes": ["In ωB97M-V the lowest dissociative ionisation here is e⁻ + SiH(OMe)3 → Si(OMe)3⁺ + H + 2 e⁻, at 10.12 eV. It's the lowest in the other methods too.", "In ωB97M-V the lowest dissociative attachment here is e⁻ + SiH(OMe)3 → Si(OMe)3⁻ + H, at 2.64 eV. It's the lowest in the other methods too."]}, "structures": [{"species": "SiH(OMe)3", "spin": "singlet", "in_ωB97X-D3(BJ)": {"parts": [{"part": "Si", "count": 1, "Hirshfeld_charge_e": 0.5}, {"part": "H", "count": 1, "distances_Å": {"Si–H": 1.479}, "Hirshfeld_charge_e": -0.08}, {"part": "OMe", "count": 2, "distances_Å": {"Si–O": 1.629}, "Hirshfeld_charge_e": -0.14}, {"part": "OMe", "count": 1, "distances_Å": {"Si–O": 1.641}, "Hirshfeld_charge_e": -0.14}], "angles_degrees": {"H–Si–O": [106, 110, 113], "O–Si–O": [106, 109, 113]}, "zero_point_energy_eV": 3.754, "atoms_Å": "Si 0.000 0.000 0.000; H 0.254 -0.897 -1.147; C 1.414 1.992 1.088; O 1.266 1.023 0.059; H 0.534 2.655 1.144; H 2.301 2.601 0.862; H 1.553 1.507 2.068; C -1.706 1.517 -1.385; O -1.432 0.773 -0.210; H -1.462 0.944 -2.297; H -1.131 2.459 -1.402; H -2.779 1.760 -1.403; C -1.229 -1.570 1.798; O -0.107 -0.787 1.423; H -1.041 -1.983 2.801; H -1.384 -2.410 1.099; H -2.147 -0.961 1.826"}}, {"species": "SiH(OMe)3⁺", "spin": "doublet", "⟨S²⟩_in_ωB97M-V": 0.76, "starts_relaxed": {"by the learned potential": 32, "by DFT": 3}, "in_ωB97X-D3(BJ)": {"parts": [{"part": "Si", "count": 1, "Hirshfeld_charge_e": 0.6, "Hirshfeld_spin": 0.01}, {"part": "H", "count": 1, "distances_Å": {"Si–H": 1.466}, "Hirshfeld_charge_e": -0.03, "Hirshfeld_spin": 0.0}, {"part": "OMe", "count": 1, "distances_Å": {"Si–O": 1.603}, "Hirshfeld_charge_e": 0.02, "Hirshfeld_spin": 0.12}, {"part": "OMe", "count": 1, "distances_Å": {"Si–O": 1.587}, "Hirshfeld_charge_e": -0.01, "Hirshfeld_spin": 0.03}, {"part": "OMe", "count": 1, "distances_Å": {"Si–O": 1.771}, "Hirshfeld_charge_e": 0.41, "Hirshfeld_spin": 0.84}], "angles_degrees": {"H–Si–O": [106, 116, 118], "O–Si–O": [95, 102, 116]}, "zero_point_energy_eV": 3.669, "atoms_Å": "Si 0.000 0.000 0.000; H 0.352 -0.456 -1.348; C 2.646 0.197 0.768; O 1.230 0.344 0.970; H 3.113 1.170 0.977; H 2.871 -0.115 -0.262; H 3.026 -0.549 1.479; C -1.863 1.915 -0.718; O -1.279 0.928 0.154; H -1.530 2.912 -0.397; H -2.954 1.842 -0.623; H -1.570 1.736 -1.763; C -1.188 -1.418 2.095; O -0.502 -1.447 0.888; H -0.605 -2.013 2.827; H -2.101 -2.038 1.923; H -1.443 -0.406 2.433"}}], "run_times": ["ωB97X-D3(BJ) relaxations of a neutral species, with its vibrations, and its single points in four functionals and with spin–orbit coupling, and its ions at that structure, its Hartree–Fock orbitals and its dipole in small fields, in PySCF, 2 runs (16 to 17 atoms): 673 to 677 s each on 8 vCPUs (AMD EPYC, Intel Xeon).", "CCSD(T) in a quadruple-zeta basis, in PySCF, 9 runs (16 to 17 atoms): 355 to 6,819 s each on 16 vCPUs (AMD EPYC, Intel Xeon).", "search over the ions' shapes, conformers and spins, with the learned potential OrbMol-v2, 4 runs (5 to 17 atoms): 34 to 85 s each on 4 vCPUs (AMD EPYC).", "ωB97X-D3(BJ) relaxations of a cation, with its vibrations, and its single points in four functionals and with spin–orbit coupling, in PySCF, 2 runs (16 to 17 atoms): 380 to 999 s each on 8 vCPUs (AMD EPYC).", "ωB97X-D3(BJ) relaxations of an anion, in PySCF (17 atoms): 428 s on 8 vCPUs (AMD EPYC).", "ωB97X-D3(BJ) relaxations of an anion, with its vibrations, and its single points in four functionals and with spin–orbit coupling, in PySCF (16 atoms): 639 s on 8 vCPUs (AMD EPYC).", "ωB97X-D3(BJ) relaxations of a neutral species, with its vibrations, and its single points in four functionals and with spin–orbit coupling, and its ions at that structure, its Hartree–Fock orbitals and its dipole in small fields, in PySCF, 3 runs (1 to 12 atoms): 6 to 761 s each on 4 vCPUs (AMD EPYC).", "CCSD(T) in a quadruple-zeta basis, in PySCF, 6 runs (1 to 5 atoms): 4 to 30 s each on 4 vCPUs (AMD EPYC).", "ωB97X-D3(BJ) relaxations of a cation, with its vibrations, and its single points in four functionals and with spin–orbit coupling, in PySCF, 3 runs (1 to 12 atoms): 4 to 506 s each on 4 vCPUs (AMD EPYC).", "ωB97X-D3(BJ) relaxations of an anion, with its vibrations, and its single points in four functionals and with spin–orbit coupling, in PySCF, 3 runs (1 to 12 atoms): 4 to 973 s each on 4 vCPUs (AMD EPYC).", "CCSD(T) in a quadruple-zeta basis, in PySCF, 6 runs (12 atoms): 103 to 628 s each on 8 vCPUs (AMD EPYC, Intel Xeon)."]}